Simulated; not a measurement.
{"formula": "In7AlP8", "space_group": "F-43m", "property": "Seebeck coefficient against doping and temperature", "of": {"carriers": "electrons"}, "method": {"name": "Boltzmann equation at a constant relaxation time, on r²SCAN's bands with spin–orbit coupling and without rVV10", "program": "The DFT code and BoltzTraP2 26.3.1"}, "notes": ["BoltzTraP2 interpolated the bands from 80 k-points that symmetry leaves distinct, and misses further points near the edges by about 1 meV.", "Each mass is that of one parabolic band with as many electrons and the same conductivity or Seebeck coefficient.", "While one sign of carrier conducts, the coefficient depends on how the relaxation time changes with energy, and not on its length. The second set of values has scattering in proportion to the density of states, which in doped crystals missed measurements by more, nearly always falling short, and sometimes had the wrong sign.", "Doping only moves the Fermi level in the static crystal's bands, which is crude at 10²¹ per cm³. Phonon drag and polarons are left out, and whether the crystal can be so doped or so heated isn't calculated.", "The remaining notes are on the crystal's structure and ground state.", "The gap in r²SCAN+rVV10 is typically 20 to 30% too narrow, by our tests."], "caution": "Some of these results are doubtful; see the notes after them.", "structure": {"cell": {"a": 11.663}, "sites": [["In", "4a", 0, 0, 0], ["In", "24g", 0.0006, 0.25, 0.25], ["Al", "4b", 0.5, 0.5, 0.5], ["P", "16e", 0.3806, 0.3806, 0.3806], ["P", "16e", 0.875, 0.875, 0.875]], "relaxed_in": "r²SCAN+rVV10", "starting_structure": "an ordered model of a disordered alloy, made by putting other elements into a structure from the Materials Project or the Crystallography Open Database and relaxing it with the learned potential PET-OMat"}, "values": {"net_doping_per_cm3": [1e+18, 1e+19, 1e+20, 1e+21], "seebeck_coefficient_microvolt_per_K": {"300 K": [-214, -72, -28, null], "600 K": [-305, -133, -69, null], "900 K": [-372, -193, -120, null]}, "seebeck_coefficient_with_scattering_by_density_of_states_microvolt_per_K": {"300 K": [-163, -35, 39, null], "600 K": [-244, -76, 36, null], "900 K": [-296, -115, 19, null]}, "conductivity_over_relaxation_time_1e18_per_ohm_m_s": {"300 K": [0.24, 2.1, 11, null], "600 K": [0.21, 1.9, 10, null], "900 K": [0.18, 1.6, 9.8, null]}, "undoped_seebeck_coefficient_microvolt_per_K": {"900 K": -419}, "undoped_seebeck_coefficient_with_scattering_by_density_of_states_microvolt_per_K": {"900 K": -726}, "undoped_conductivity_over_relaxation_time_1e18_per_ohm_m_s": {"900 K": 0.0013}, "undoped_carriers_of_each_sign_per_cm3": {"900 K": 5900000000000000.0}, "fermi_level_above_the_conduction_band_bottom_eV": {"300 K": [0.01, 0.14, 0.46, null], "600 K": [-0.05, 0.12, 0.43, null], "900 K": [-0.14, 0.07, 0.38, null]}, "conductivity_mass_in_electron_masses": {"300 K": [0.12, 0.14, 0.27, null], "600 K": [0.13, 0.15, 0.27, null], "900 K": [0.16, 0.17, 0.29, null]}, "seebeck_mass_in_electron_masses": {"300 K": [0.11, 0.12, 0.2, null], "600 K": [0.11, 0.12, 0.25, null], "900 K": [0.13, 0.14, 0.32, null]}, "highest_power_factor_over_relaxation_time_1e10_W_per_m_K2_s": {"300 K": 1.5, "600 K": 9.1, "900 K": 30}, "doping_at_that_power_factor_per_cm3": {"300 K": 1e+20, "600 K": 2e+20, "900 K": 2e+20}, "seebeck_coefficient_at_that_power_factor_microvolt_per_K": {"300 K": -35, "600 K": -81, "900 K": -130}, "with_a_coefficient_of_at_least_100_microvolt_per_K": {"highest_power_factor_over_relaxation_time_1e10_W_per_m_K2_s": {"300 K": 1.3, "600 K": 3.4}, "doping_at_that_power_factor_per_cm3": {"300 K": 3e+18, "600 K": 9e+18}, "seebeck_coefficient_at_that_power_factor_microvolt_per_K": {"300 K": -132, "600 K": -138}}, "gap_of_these_bands_eV": 1.35}, "ground_state": {"method": "r²SCAN+rVV10", "program": "dft", "energy_above_hull_meV_per_atom": 9, "magnetic_order": "none"}, "notes_on_the_results": {"notes": ["The bands have a gap of 1.35 eV, against a gap of 1.38 eV without spin–orbit coupling.", "Within 0.3 eV of their bottom, the conduction bands have minima at Γ (one valley).", "The undoped values hang on the gap, and the coefficient above all on the assumption that electrons and holes have the same relaxation time. At 900 K they hold only for a perfect crystal, since a real one's defects can outnumber so few carriers. At 900 K the coefficient can be tens of μV/K off, since the sums count no state over 18 kT from the Fermi level. At 300 and 600 K the gap is too wide for the sums to give them.", "A null Seebeck coefficient at one doping is where the Fermi level would lie over 0.5 eV beyond the gap, which wasn't calculated.", "The highest power factor is sought among the dopings of 10¹⁷ to 10²¹ per cm³ that give the coefficient the carriers' own sign, and leave the Fermi level within 0.5 eV of the gap. At 300, 600 and 900 K it is still rising at one of those limits. At 300 and 600 K its coefficient is under 100 μV/K in size, so the carriers' own conduction of heat would leave a poor thermoelectric."], "on_the_method": {"known_error": "In our only tests with gaps over 1 eV in r²SCAN, on three oxides and TiCoSb, whose gaps reach 2.2 eV, it fell short of all 14 measured coefficients, typically by a third."}}, "run_times": {"this_property": ["r²SCAN single point, 2 runs (16 atoms): 6 s (3×3×3 k-mesh) and 10 s (5×5×5 k-mesh) on 4 vCPUs (AMD EPYC).", "r²SCAN single point with band energies, 2 runs (16 atoms, 3×3×3 k-mesh): 11 s (bands at 2 k-points) and 14 s (bands at 22 k-points) on 4 vCPUs (AMD EPYC).", "r²SCAN+SOC single point with band energies, 4 runs (16 atoms, 3×3×3 k-mesh): from 11 s (bands at 10 k-points) to 44 s (bands at 42 k-points) on 16 vCPUs (AMD EPYC), summing to 1.8 min.", "BoltzTraP2, band interpolation and Boltzmann transport (16 atoms, 40 bands, 80 irreducible k-points): 10 s on 4 vCPUs (AMD EPYC).", "BoltzTraP2, band interpolation and search for valleys (16 atoms, 40 bands, 80 irreducible k-points): 5 s on 4 vCPUs (AMD EPYC).", "Together these used 32 vCPU-minutes."]}}